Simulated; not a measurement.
{"formula": "Ba11Ir4O24", "space_group": "I4_1/a", "property": "Mössbauer parameters", "of": {"nucleus": "193Ir"}, "method": {"name": "r²SCAN", "program": "dft", "known_error": "These runs use the DFT code's usual PAW data, as the ground state did."}, "notes": ["The hyperfine field rests on the calculated magnetic order, leaves out its orbital and dipolar parts, which can be as large, and isn't given as a value. It has hardly been tested at this nucleus, and may be several times off.", "Spin–orbit coupling is left out, which can move the gradients at and beside Ir. In our tests it moved some heavy elements' by next to nothing, and Bi's in Bi₂Se₃ by over half.", "The gradients are those of the magnetic state, whose order, uneven filling of the orbitals or slight distortion can give a site a gradient or an asymmetry that the structure's symmetry forbids.", "The gradient at Ir depends on how its open d shell is filled, which spin–orbit coupling, left out here, can change. In our tests on four salts of Fe with nearly degenerate d orbitals, the splittings were mostly 1.6 to 3 times too large.", "The remaining notes are on the crystal's structure and ground state.", "The magnetic orders were compared without spin–orbit coupling, which is strong on Ir, and can change which is lowest.", "r²SCAN can choose the wrong magnetic order, or give one to a crystal that really has none."], "caution": "The crystal's structure or ground state is in some doubt; see the notes after the results.", "values": {"sites": {"Ir1": {"isomer_shift_mm_per_s": 0.95, "quadrupole_splitting_mm_per_s": 1.5, "Vzz_1e21_V_per_m2": 9.69, "asymmetry": 0.18, "Vzz_axis": "towards a neighbouring O", "contact_hyperfine_field_T": null}, "Ir2": {"isomer_shift_mm_per_s": 1.62, "quadrupole_splitting_mm_per_s": -4.04, "Vzz_1e21_V_per_m2": -24.4, "asymmetry": 0.69, "Vzz_axis": "at 71° to its shortest bond (to O)", "contact_hyperfine_field_T": null}}, "mean_isomer_shift_mm_per_s": 1.28}, "structure": {"origin_choice": 2, "cell": {"a": 12.267, "c": 16.74}, "sites": [["Ba", "4a", 0, 0.25, 0.125], ["Ba", "8e", 0, 0.25, 0.3606], ["Ba", "16f", 0.028, 0.0408, 0.7199], ["Ba", "16f", 0.2085, 0.014, 0.1353], ["Ir", "8c", 0, 0, 0], ["Ir", "8d", 0, 0, 0.5], ["O", "16f", 0.0112, 0.4875, 0.1148], ["O", "16f", 0.0732, 0.4261, 0.5835], ["O", "16f", 0.0957, 0.1183, 0.4819], ["O", "16f", 0.0988, 0.4347, 0.4243], ["O", "16f", 0.1127, 0.3872, 0.9881], ["O", "16f", 0.1112, 0.1113, 0.0025]], "relaxed_in": "r²SCAN", "starting_structure": "a guess, made by putting other elements into another crystal's structure, and relaxing or resizing it with learned potentials"}, "ground_state": {"method": "r²SCAN", "program": "dft", "energy_above_hull_meV_per_atom": 0, "magnetic_order": "antiferromagnetic", "kind_of_order_is_decided_in_this_method": false}, "notes_on_the_results": {"notes": ["The parameters are for atoms at rest. Velocities are for the γ ray of 73 keV. The splitting has the sign of eQVzz, for the ground level's tabulated quadrupole moment Q of +751 mb (Stone, IAEA, INDC(NDS)-0833, 2021). A site's number counts its element's sites in the structure's order.", "At Ir1 the calculation gives a contact hyperfine field of size 85.6 T.", "At Ir2 the calculation gives a contact hyperfine field of size 63.7 T.", "By Löwdin's projections in the DFT code, Ir1's d orbitals hold 6.56 electrons, and dxy + dx²−y² − (dxz + dyz)/2 − dz² is −0.01, with z along the axis of Vzz; Ir2's d orbitals hold 6.44 electrons, and dxy + dx²−y² − (dxz + dyz)/2 − dz² is −0.27, with z along the axis of Vzz. These counts move charge from anions to cations, so they compare only between sites with like neighbours, and to about 0.03 electron. A positive imbalance makes Vzz more positive, but uneven p orbitals, which aren't counted, often outweigh it.", "The isomer shift is against Ir metal, from the density at the nucleus by a straight line that is fitted to the measured shifts of 7 sites. So few sites make the known error itself unsure, and five of them are complex ions, which we calculated in salts of our own choice.", "The remaining notes are on the crystal's structure and ground state.", "The magnetic order is undecided, since the lowest states are too close to rank with confidence.", "Without a U, the gap in r²SCAN of a compound with moments on an open d shell can be several times too narrow."]}, "run_times": {"this_property": ["r²SCAN single point with electric field gradients (78 atoms, 75 k-points, spin-polarised): 9.1 min on 16 vCPUs (Intel Xeon).", "r²SCAN single point with electric field gradients on a coarser k-mesh as a check (78 atoms, 4×4×4 k-mesh, spin-polarised): 11 min on 16 vCPUs (Intel Xeon).", "r²SCAN single point (78 atoms, 4×4×4 k-mesh, spin-polarised): 13 min on 16 vCPUs (AMD EPYC).", "Together these used 8.8 vCPU-hours."]}}